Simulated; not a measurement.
{"formula": "Zr4AlC2Se", "space_group": "P-6m2", "property": "relaxed structure and formation energy", "method": {"name": "r²SCAN", "program": "dft", "known_error": "On alloys and other crystals with few anions or none in our tests, it missed measured formation enthalpies by 0.05 eV per atom and volumes by 1.5% on average. Its competing phases and elements may have used any of our builds. Put on one zero, their energies agreed within 0.13 meV per atom in nine of ten, but about one magnetic run in fifty ended in another state."}, "notes": ["A learned potential took the relaxation's first steps, and DFT finished it. No distortion of lower symmetry was looked for, except any that an order of spins or orbitals brings, so the crystal may be unstable against one.", "The hull is built from a list of measured and predicted phases of these elements, in the same method. Most of those were relaxed by a learned potential and then loosely by DFT, which in a few left the potential's cell as it was.", "In our tests the cohesive energies of 22 transition metals missed by 0.4 eV per atom on average, and a compound carries its elements' errors in proportion.", "The states at the Fermi level are averaged over about 0.1 eV.", "A label such as Zr1 counts that element's sites, in the structure's order.", "Our list of phases has no other structure of this formula, so none was compared."], "values": {"formation_energy_eV_per_atom": -1.057, "energy_above_hull_meV_per_atom": 33, "cohesive_energy_eV_per_atom": 6.57, "band_gap_eV": 0.0, "states_at_fermi_level_per_eV_per_atom": 0.2, "unenhanced_sommerfeld_coefficient_mJ_per_K2_per_mol_of_atoms": 0.47, "density_g_per_cm3": 6.05, "volume_Å3_per_atom": 16.97, "magnetic_order": "none", "dimensions_of_bonding": 3, "is_polar": false, "nearest_neighbours_Å": {"Zr–C": 2.32, "Zr–Se": 2.78, "Zr–Al": 3.06}, "neighbours": {"Zr1": "3 C at 2.32 Å, 3 Se at 2.78 Å and 9 Zr (3 at 3.16 and 6 at 3.40 Å) [ZrC₃Se₃ octahedron, angles 76 to 94°]", "Zr2": "3 C at 2.32 Å, 3 Al at 3.06 Å and 9 Zr (3 at 3.16 and 6 at 3.40 Å)", "Al": "6 Zr at 3.06 Å", "C": "6 Zr at 2.32 Å", "Se": "6 Zr at 2.78 Å"}, "shortest_distances_of_other_pairs_Å": {"Al–Al": 3.4}, "lowest_mixture_of_other_formulas": [{"formula": "Zr2CSe", "space_group": "P6_3/mmc", "share_of_atoms": 0.5, "formation_energy_eV_per_atom": -1.39, "structure_is_by_analogy": true}, {"formula": "Zr6C5", "space_group": "C2/m", "share_of_atoms": 0.275, "formation_energy_eV_per_atom": -0.975, "structure_is_from": "Alexandria"}, {"formula": "Zr6Al7", "space_group": "R-3m", "share_of_atoms": 0.195, "formation_energy_eV_per_atom": -0.558, "structure_is_by_analogy": true}, {"formula": "ZrAl2", "space_group": "P6_3/mmc", "share_of_atoms": 0.03, "formation_energy_eV_per_atom": -0.607, "structure_is_from": "the Materials Project"}], "energy_above_that_mixture_meV_per_atom": 33}, "structure": {"cell": {"a": 3.401, "c": 13.552}, "sites": [["Zr", "2g", 0, 0, 0.3552], ["Zr", "2h", "1/3", "2/3", 0.1728], ["Al", "1a", 0, 0, 0], ["C", "2i", "2/3", "1/3", 0.2645], ["Se", "1d", "1/3", "2/3", 0.5]], "relaxed_in": "r²SCAN", "before_relaxation": {"source": "a calculated one from the Open Quantum Materials Database", "space_group": "P-6m2", "cell": {"a": 3.406, "c": 13.598}, "sites": [["Zr", "2g", 0, 0, 0.3551], ["Zr", "2h", "1/3", "2/3", 0.1722], ["Al", "1a", 0, 0, 0], ["C", "2i", "2/3", "1/3", 0.2633], ["Se", "1d", "1/3", "2/3", 0.5]]}}, "notes_on_the_results": {"notes": ["Through its 3 C and 3 Se, Zr1 shares a face with 1 Zr, edges with 9 Zr, and corners with 9 Zr (Zr–C/Se–Zr 139 to 180°). Through its 3 C, Zr2 shares edges with 3 Zr, and corners with 9 Zr (Zr–C–Zr 94 to 180°). That count leaves out Al.", "The formation energy is relative to ω-Zr (lower in r²SCAN than its usual form), fcc Al, graphite and trigonal Se.", "No lower state came from starting with parallel spins."]}, "run_times": {"relaxation_and_ground_state": ["The learned potential PET-MAD, first guess at the structure, which DFT may not use (8 atoms): 16 s on 4 vCPUs (Intel Xeon).", "r²SCAN single point, 5 runs (8 atoms): from 9 s (300 k-points, light settings) to 21 s (900 k-points) on 4 vCPUs (AMD EPYC), summing to 71 s.", "r²SCAN relaxation (8 atoms, 363 k-points, 4 steps): 17 s on 4 vCPUs (AMD EPYC).", "r²SCAN single point with band energies (8 atoms, 432 k-points, bands at 144 k-points): 18 s on 4 vCPUs (AMD EPYC).", "Together these used 8.1 vCPU-minutes."]}}